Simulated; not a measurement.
{"formula": "Sc12PdIn3", "space_group": "P4/mmm", "property": "electric field gradients and quadrupole couplings", "method": {"name": "r²SCAN", "program": "our DFT code", "known_error": "In our tests on 74 crystals, none a known magnet or with a U, 83 quadrupole couplings lay typically 10% from the measured ones, but small ones can be far off, and in four salts with nearly degenerate d orbitals Fe's Mössbauer splittings were mostly 1.6 to 3 times too large."}, "notes": ["The gradients are for atoms at rest. Vzz is the tensor's principal value of largest size. A coupling is the size of eQVzz/h, for the isotope's tabulated quadrupole moment Q (Stone, IAEA, INDC(NDS)-0833, 2021). A site's number counts its element's sites in the structure's order.", "Spin–orbit coupling is left out, which can move the gradients at and beside In. In our tests it moved some heavy elements' by next to nothing, and Bi's in Bi₂Se₃ by over half.", "The gradient at Pd is what is left of large parts that cancel. In our repeats of gradients over 0.3 × 10²¹ V/m² that passed our other checks, our DFT code's and VASP's sizes differed by over a quarter at 3 of 36 sites of Pd and 12 of 55 of Pt.", "The gradients are those of the magnetic state, whose order, uneven filling of the orbitals or slight distortion can give a site a gradient or an asymmetry that the structure's symmetry forbids. Where it makes a site's atoms differ, the largest is given. An NQR line leaves out the hyperfine field of that order, which would split it.", "The remaining notes are on the crystal's structure and ground state.", "r²SCAN can give a metal moments that are too large, or that the real one lacks, and can choose the wrong order."], "caution": "Some of these results are doubtful; see the notes after them.", "values": {"sites": {"Sc1": {"Vzz_1e21_V_per_m2": 2.07, "asymmetry": 0.0, "isotope": "45Sc", "quadrupole_coupling_size_MHz": 11.0, "highest_NQR_line_MHz": 2.36}, "Sc2": {"Vzz_1e21_V_per_m2": -1.56, "asymmetry": 0.0, "isotope": "45Sc", "quadrupole_coupling_size_MHz": 8.29, "highest_NQR_line_MHz": 1.78}, "Sc3": {"Vzz_1e21_V_per_m2": -1.51, "asymmetry": 0.0, "isotope": "45Sc", "quadrupole_coupling_size_MHz": 8.04, "highest_NQR_line_MHz": 1.72}, "Sc4": {"Vzz_1e21_V_per_m2": -1.02, "asymmetry": 0.56, "isotope": "45Sc", "quadrupole_coupling_size_MHz": 5.43, "highest_NQR_line_MHz": 1.12}, "Sc5": {"Vzz_1e21_V_per_m2": -1.42, "asymmetry": 0.01, "isotope": "45Sc", "quadrupole_coupling_size_MHz": 7.58, "highest_NQR_line_MHz": 1.62}, "Pd": {"Vzz_1e21_V_per_m2": 6.74, "asymmetry": 0.0, "isotope": "105Pd", "quadrupole_coupling_size_MHz": 108, "highest_NQR_line_MHz": 32.3}, "In1": {"Vzz_1e21_V_per_m2": -0.1, "asymmetry": 0.0, "Vzz_axis": "along c", "isotope": "115In", "quadrupole_coupling_size_MHz": 1.78, "highest_NQR_line_MHz": 0.297}, "In2": {"Vzz_1e21_V_per_m2": 0.27, "asymmetry": 0.0, "Vzz_axis": "along c", "isotope": "115In", "quadrupole_coupling_size_MHz": 5.08, "highest_NQR_line_MHz": 0.846}}}, "structure": {"cell": {"a": 4.535, "c": 17.512}, "sites": [["Sc", "1a", 0, 0, 0], ["Sc", "1b", 0, 0, 0.5], ["Sc", "2g", 0, 0, 0.2409], ["Sc", "4i", 0, 0.5, 0.1117], ["Sc", "4i", 0, 0.5, 0.3711], ["Pd", "1c", 0.5, 0.5, 0], ["In", "1d", 0.5, 0.5, 0.5], ["In", "2h", 0.5, 0.5, 0.2422]], "relaxed_in": "r²SCAN", "starting_structure": "a calculated one from the Alexandria database"}, "ground_state": {"method": "r²SCAN", "program": "our DFT code", "energy_above_hull_meV_per_atom": 73, "magnetic_order": "ferromagnetic", "kind_of_order_is_decided_in_this_method": false}, "notes_on_the_results": {"notes": ["By Löwdin's projections, In1's p orbital along the axis of Vzz holds 1.02 electrons, and the two across it 1.02 each on average; In2's p orbital along the axis of Vzz holds 1.03 electrons, and the two across it 1.03 each on average. These counts move charge from anions to cations, so they compare only between sites with like neighbours, and to about 0.03 electron. In our tests an imbalance of under 0.2 electron followed the gradient poorly.", "At Sc1, Sc2, Sc3, Sc4, Sc5 and Pd, a coarser mesh of k-points may change the gradient by up to a quarter, or by 0.04 × 10²¹ V/m² where it is small.", "The remaining notes are on the crystal's structure and ground state.", "The magnetic order is undecided, since the lowest states are too close to rank with confidence."]}, "run_times": {"this_property": ["Our DFT code, r²SCAN single point with electric field gradients, 2 runs (16 atoms, spin-polarised): 1.9 min (512 k-points) and 2.4 min (256 k-points) on 16 vCPUs (Intel Xeon).", "Our DFT code, r²SCAN single point (16 atoms, 256 k-points, spin-polarised): 32 s on 16 vCPUs (AMD EPYC).", "Together these used 77 vCPU-minutes."]}}